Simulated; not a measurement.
{"formula": "SrAgAs", "space_group": "P6_3/mmc", "property": "relaxed structure and formation energy", "method": {"name": "r²SCAN", "program": "dft", "known_error": "On compounds other than oxides and halides in our tests, it missed measured formation enthalpies by 0.06 eV per atom and volumes by 1.6% on average. Its competing phases and elements may have used any of our builds. Put on one zero, their energies agreed within 0.13 meV per atom in nine of ten, but about one magnetic run in fifty ended in another state."}, "notes": ["The hull is built from a list of measured and predicted phases of these elements, in the same method. Most of those were relaxed by a learned potential and then loosely by DFT, which in a few left the potential's cell as it was.", "In our tests the cohesive energies of 22 transition metals missed by 0.4 eV per atom on average, and a compound carries its elements' errors in proportion.", "The formation energy is relative to fcc Sr (ferromagnetic in r²SCAN, unlike the real metal; the moments lower that metal by about 8 meV per Sr atom), fcc Ag and black As (not its usual form)."], "caution": "Some of these results are doubtful; see the notes after them.", "values": {"formation_energy_eV_per_atom": -0.923, "energy_above_hull_meV_per_atom": 0, "cohesive_energy_eV_per_atom": 3.43, "band_gap_eV": 0.1, "gap_is_direct": true, "least_direct_gap_eV": 0.1, "density_g_per_cm3": 6.01, "volume_Å3_per_atom": 24.91, "magnetic_order": "none", "dimensions_of_bonding": 3, "is_polar": false, "nearest_neighbours_Å": {"Ag–As": 2.62, "Sr–Ag": 3.35}, "neighbours": {"Sr": "6 Ag at 3.35 Å and 6 As at 3.35 Å [SrAs₆ octahedron, angles 85 to 95°]", "Ag": "3 As at 2.62 Å and 6 Sr at 3.35 Å [AgAs₃ trigonal plane]", "As": "3 Ag at 2.62 Å and 6 Sr at 3.35 Å"}, "lowest_mixture_of_other_formulas": [{"formula": "SrAs", "space_group": "P-62m", "share_of_atoms": 0.667, "formation_energy_eV_per_atom": -1.291, "structure_is_from": "the Materials Project"}, {"formula": "Ag", "share_of_atoms": 0.333}], "energy_above_that_mixture_meV_per_atom": -62}, "measured": ["Measured at an unlisted temperature: a = 4.529 Å and c = 8.291 Å (Zeitschrift für Naturforschung B 33, 983, 1978; COD 7209311). The relaxed volume is 1.5% larger.", "Measured: volume 24.55 Å³/atom (diffraction)."], "structure": {"cell": {"a": 4.537, "c": 8.383}, "sites": [["Sr", "2a", 0, 0, 0], ["Ag", "2c", "1/3", "2/3", 0.25], ["As", "2d", "1/3", "2/3", 0.75]], "relaxed_in": "r²SCAN", "before_relaxation": {"source": "a calculated one from the Open Quantum Materials Database", "space_group": "Pnma", "cell": {"a": 7.635, "b": 4.516, "c": 8.34}, "sites": [["Sr", "4c", 0.0194, 0.25, 0.1912], ["Ag", "4c", 0.1518, 0.25, 0.5642], ["As", "4c", 0.2683, 0.25, 0.8867]]}}, "notes_on_the_results": {"notes": ["DFT reaches this structure both by itself and after a learned potential has taken the relaxation's first steps. No distortion of lower symmetry was looked for, except any that an order of spins or orbitals brings, so the crystal may be unstable against one.", "With a gap as narrow as this crystal's, r²SCAN can put the wrong valley lowest, as it does in Ge.", "The crystal's relaxation began in space group Pnma with 12 atoms in the primitive cell, and ended within 0.03 Å of the higher symmetry of space group P6_3/mmc.", "Through its 6 As, Sr shares faces with 2 Sr, edges with 6 Sr and 6 Ag, and corners with 12 Sr (Sr–As–Sr 134°) and 6 Ag. Through its 3 As, Ag shares edges with 6 Sr, and corners with 6 Sr and 6 Ag (Ag–As–Ag 120°).", "Learned potentials relaxed some other structures of this formula and put them higher, and DFT didn't calculate them, so one may still be lower. The nearest is in space group P-62m, and is estimated to lie about 55 meV per atom higher.", "The relaxed crystal is itself among the listed phases, one from the Materials Project, and the Materials Project or the COD lists a sample in its space group.", "No moments survive from a start with parallel spins.", "The band gap is direct, at Γ.", "In r²SCAN, a gap as narrow as this crystal's is often half the real one, or less."]}, "run_times": {"relaxation_and_ground_state": ["The learned potential PET-MAD, first guess at the structure, which DFT may not use (12 atoms): 12 s on 4 vCPUs (AMD EPYC).", "r²SCAN single point, 11 runs: from 6 s (6 atoms, 75 k-points, spin-polarised) to 21 s (12 atoms, 128 k-points) on 4 vCPUs, summing to 2.3 min.", "r²SCAN relaxation, 5 runs: from 11 s (6 atoms, 196 k-points, 2 steps) to 60 s (12 atoms, 54 k-points, 8 steps) on 4 vCPUs, summing to 2.4 min.", "r²SCAN relaxation (12 atoms, 128 k-points, 2 steps): 10 s on 16 vCPUs (AMD EPYC).", "r²SCAN single point with band energies, 3 runs (6 atoms, 196 k-points): from 6 s (bands at 3 k-points) to 19 s (bands at 90 k-points) on 4 vCPUs (AMD EPYC), summing to 34 s.", "Together these used 25 vCPU-minutes."]}}